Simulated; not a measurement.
{"series": "A metal's adatom takes a ligand from the terrace and desorbs (the metal and its face: Mo on Mo(110); the element that it takes: F; its other ligands, which are O atoms: 2; the atoms of that element on the cell's terrace: 1)", "what_changes": "the atoms of that element that it already has", "about": "These values are gathered from the members' own records, and the series may have further members that aren't given here. A pair of members is compared in the methods that have both. The methods disagree on it if two put it in opposite orders, each by more than any stated margin, and it's otherwise too close to tell if one is within that margin. Signs are counted likewise. A percentage is null where the mean size is within the margin. Agreement between methods doesn't show that they're right.", "quantities": [{"quantity": "the barrier to the ligand's uptake, from the lowest earlier minimum, in eV", "methods_and_checks": ["Plane-wave PAW DFT on slabs in the DFT code, with no zero-point terms. A learned potential proposed the structures, r²SCAN+rVV10 converged them, and any other method is a single point on those. This sort of step hasn't been checked against measurements. In a related check of 14 measured bonds of H, O, Cl and I atoms to metals, r²SCAN+rVV10 overbound by a mean 12% (28% in the four with a halogen), where RPBE erred by 5%. RPBE has no dispersion term, so can put a state that dispersion binds, as it does a large adsorbed molecule, far too high. The methods' agreement is therefore also counted without it. Each member's path starts from just one arrangement. So a difference of several tenths of an eV, or as much as a barrier itself, may only reflect the side from which the ligand comes, or a missed path."], "members": [{"member": "0", "note": "Its own record lists a doubt. It counts from a form of the surface 0.12 eV below the prepared one. One of its adsorbed product's ligands still sits in a hollow of the terrace. The barrier counts from before a move of 2.6 Å to the path's start, whose own saddle wasn't located. Its path ends 0.46 eV above the lowest adsorbed product found. ", "r²SCAN+rVV10": 0.72, "rev-vdW-DF2": 0.65, "RPBE": 0.56}, {"member": "1", "note": "One of its adsorbed product's ligands still sits in a hollow of the terrace. The barrier counts from before a move of 2.7 Å to the path's start, whose own saddle wasn't located. Its path ends 0.23 eV above the lowest adsorbed product found. ", "r²SCAN+rVV10": 0.84, "rev-vdW-DF2": 0.81, "RPBE": 0.74}], "agreement": {"margin": 0.03, "all methods but RPBE": {"on_each_member's_sign": {"agree": 2, "disagree": 0}, "on_each_pair's_order": {"agree": 1, "disagree": 0}}, "all methods": {"on_each_member's_sign": {"agree": 2, "disagree": 0}, "on_each_pair's_order": {"agree": 1, "disagree": 0}}, "rev-vdW-DF2 against r²SCAN+rVV10": {"on_each_member's_sign": {"agree": 2, "disagree": 0}, "on_each_pair's_order": {"agree": 1, "disagree": 0}, "mean_difference": -0.05, "mean_absolute_difference_as_percent_of_the_mean_size": 6.4, "mean_absolute_difference_in_changes_between_members_as_percent_of_their_mean_size": 33.3}, "RPBE against r²SCAN+rVV10": {"on_each_member's_sign": {"agree": 2, "disagree": 0}, "on_each_pair's_order": {"agree": 1, "disagree": 0}, "mean_difference": -0.13, "mean_absolute_difference_as_percent_of_the_mean_size": 16.7, "mean_absolute_difference_in_changes_between_members_as_percent_of_their_mean_size": 50.0}}}, {"quantity": "the reaction energy of the ligand's uptake, to the lowest adsorbed product found, in eV", "methods_and_checks": ["Plane-wave PAW DFT on slabs in the DFT code, with no zero-point terms. A learned potential proposed the structures, r²SCAN+rVV10 converged them, and any other method is a single point on those. This sort of step hasn't been checked against measurements. In a related check of 14 measured bonds of H, O, Cl and I atoms to metals, r²SCAN+rVV10 overbound by a mean 12% (28% in the four with a halogen), where RPBE erred by 5%. RPBE has no dispersion term, so can put a state that dispersion binds, as it does a large adsorbed molecule, far too high. The methods' agreement is therefore also counted without it."], "members": [{"member": "0", "note": "Its own record lists a doubt. It counts from a form of the surface 0.12 eV below the prepared one. One of its adsorbed product's ligands still sits in a hollow of the terrace.", "r²SCAN+rVV10": 0.09, "rev-vdW-DF2": 0.01, "RPBE": -0.23}, {"member": "1", "note": "One of its adsorbed product's ligands still sits in a hollow of the terrace.", "r²SCAN+rVV10": 0.45, "rev-vdW-DF2": 0.34, "RPBE": 0.21}], "agreement": {"margin": 0.03, "all methods but RPBE": {"on_each_member's_sign": {"agree": 1, "disagree": 0, "too_close_to_tell": 1}, "on_each_pair's_order": {"agree": 1, "disagree": 0}}, "all methods": {"on_each_member's_sign": {"agree": 1, "disagree": 1}, "on_each_pair's_order": {"agree": 1, "disagree": 0}}, "rev-vdW-DF2 against r²SCAN+rVV10": {"on_each_member's_sign": {"agree": 1, "disagree": 0, "too_close_to_tell": 1}, "on_each_pair's_order": {"agree": 1, "disagree": 0}, "mean_difference": -0.095, "mean_absolute_difference_as_percent_of_the_mean_size": 35.2, "mean_absolute_difference_in_changes_between_members_as_percent_of_their_mean_size": 8.3}, "RPBE against r²SCAN+rVV10": {"on_each_member's_sign": {"agree": 1, "disagree": 1}, "on_each_pair's_order": {"agree": 1, "disagree": 0}, "mean_difference": -0.28, "mean_absolute_difference_as_percent_of_the_mean_size": 103.7, "mean_absolute_difference_in_changes_between_members_as_percent_of_their_mean_size": 22.2}}}, {"quantity": "the desorption energy of the lowest adsorbed product found, in eV", "methods_and_checks": ["Plane-wave PAW DFT on slabs in the DFT code, with no zero-point terms. A learned potential proposed the structures, r²SCAN+rVV10 converged them, and any other method is a single point on those. This sort of step hasn't been checked against measurements. In a related check of 14 measured bonds of H, O, Cl and I atoms to metals, r²SCAN+rVV10 overbound by a mean 12% (28% in the four with a halogen), where RPBE erred by 5%. RPBE has no dispersion term, so can put a state that dispersion binds, as it does a large adsorbed molecule, far too high. The methods' agreement is therefore also counted without it."], "members": [{"member": "0", "note": "Its own record lists a doubt. One of its adsorbed product's ligands still sits in a hollow of the terrace.", "r²SCAN+rVV10": 5.7, "rev-vdW-DF2": 5.31, "RPBE": 3.8}, {"member": "1", "note": "One of its adsorbed product's ligands still sits in a hollow of the terrace.", "r²SCAN+rVV10": 4.54, "rev-vdW-DF2": 4.06, "RPBE": 2.5}], "agreement": {"margin": 0.03, "all methods but RPBE": {"on_each_member's_sign": {"agree": 2, "disagree": 0}, "on_each_pair's_order": {"agree": 1, "disagree": 0}}, "all methods": {"on_each_member's_sign": {"agree": 2, "disagree": 0}, "on_each_pair's_order": {"agree": 1, "disagree": 0}}, "rev-vdW-DF2 against r²SCAN+rVV10": {"on_each_member's_sign": {"agree": 2, "disagree": 0}, "on_each_pair's_order": {"agree": 1, "disagree": 0}, "mean_difference": -0.435, "mean_absolute_difference_as_percent_of_the_mean_size": 8.5, "mean_absolute_difference_in_changes_between_members_as_percent_of_their_mean_size": 7.8}, "RPBE against r²SCAN+rVV10": {"on_each_member's_sign": {"agree": 2, "disagree": 0}, "on_each_pair's_order": {"agree": 1, "disagree": 0}, "mean_difference": -1.97, "mean_absolute_difference_as_percent_of_the_mean_size": 38.5, "mean_absolute_difference_in_changes_between_members_as_percent_of_their_mean_size": 12.1}}}, {"quantity": "the reaction energy, to the product in the gas, in eV", "methods_and_checks": ["Plane-wave PAW DFT on slabs in the DFT code, with no zero-point terms. A learned potential proposed the structures, r²SCAN+rVV10 converged them, and any other method is a single point on those. This sort of step hasn't been checked against measurements. In a related check of 14 measured bonds of H, O, Cl and I atoms to metals, r²SCAN+rVV10 overbound by a mean 12% (28% in the four with a halogen), where RPBE erred by 5%. RPBE has no dispersion term, so can put a state that dispersion binds, as it does a large adsorbed molecule, far too high. The methods' agreement is therefore also counted without it."], "members": [{"member": "0", "note": "Its own record lists a doubt. It counts from a form of the surface 0.12 eV below the prepared one. One of its adsorbed product's ligands still sits in a hollow of the terrace.", "r²SCAN+rVV10": 5.79, "rev-vdW-DF2": 5.31, "RPBE": 3.57}, {"member": "1", "note": "One of its adsorbed product's ligands still sits in a hollow of the terrace.", "r²SCAN+rVV10": 4.99, "rev-vdW-DF2": 4.4, "RPBE": 2.71}], "agreement": {"margin": 0.03, "all methods but RPBE": {"on_each_member's_sign": {"agree": 2, "disagree": 0}, "on_each_pair's_order": {"agree": 1, "disagree": 0}}, "all methods": {"on_each_member's_sign": {"agree": 2, "disagree": 0}, "on_each_pair's_order": {"agree": 1, "disagree": 0}}, "rev-vdW-DF2 against r²SCAN+rVV10": {"on_each_member's_sign": {"agree": 2, "disagree": 0}, "on_each_pair's_order": {"agree": 1, "disagree": 0}, "mean_difference": -0.535, "mean_absolute_difference_as_percent_of_the_mean_size": 9.9, "mean_absolute_difference_in_changes_between_members_as_percent_of_their_mean_size": 13.7}, "RPBE against r²SCAN+rVV10": {"on_each_member's_sign": {"agree": 2, "disagree": 0}, "on_each_pair's_order": {"agree": 1, "disagree": 0}, "mean_difference": -2.25, "mean_absolute_difference_as_percent_of_the_mean_size": 41.7, "mean_absolute_difference_in_changes_between_members_as_percent_of_their_mean_size": 7.5}}}]}